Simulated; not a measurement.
{"formula": "Li3(NH)(NH2)", "space_group": "Pm", "property": "effective masses", "method": {"name": "r²SCAN without spin–orbit coupling or phonons, as the bare bands' conductivity masses, averaged over each edge's carriers at 300 K", "program": "The DFT code and BoltzTraP2 26.3.1", "known_error": "In our tests against HSE06 with spin–orbit coupling, r²SCAN's mean masses were 8% off for the electrons of 12 semiconductors and 13% off for the holes of nine, which were mostly too light."}, "notes": ["A carrier's mass is the harmonic mean over directions.", "The distance to the next band is the least at one k-point, among the states within 0.1 eV of the edge.", "Values are capped at 50 mₑ. A heavier mass is only rough, and the interpolation's noise can make it far too light.", "Coordinates of k are in the reciprocal axes of the conventional cell.", "The remaining notes are on the crystal's structure and ground state.", "The gap in r²SCAN is typically 20 to 30% too narrow, by our tests."], "values": {"electron_mass_mₑ": 0.51, "electron_masses_by_direction_mₑ": {"along [10−1]": 0.48, "at 20° from [101]": 0.53, "along b": 0.54}, "electron_density_of_states_mass_mₑ": 0.5, "effective_density_of_conduction_states_at_300_K_per_cm3": 8.9e+18, "conduction_bottom_at": "Γ", "distance_to_the_next_conduction_band_eV": 2.12, "hole_mass_mₑ": 2.0, "hole_masses_by_direction_mₑ": {"along b": 0.77, "along a": 5.5, "along c": "over 50"}, "hole_density_of_states_mass_mₑ": 5.0, "effective_density_of_valence_states_at_300_K_per_cm3": 2.8e+20, "valence_top_at": "zone-boundary point k = (0.5, 0, 0.5)", "distance_to_the_next_valence_band_eV": 0.34}, "structure": {"cell": {"a": 3.689, "b": 3.401, "c": 5.17, "beta": 89.65}, "sites": [["Li", "1a", 0, 0, 0], ["Li", "1a", 0.1625, 0, 0.5655], ["Li", "1b", 0.5069, 0.5, 0.9179], ["N", "1a", 0.4734, 0, 0.213], ["N", "1b", 0.0298, 0.5, 0.7685], ["H", "1b", 0.8618, 0.5, 0.6101], ["H", "2c", 0.5776, 0.2315, 0.3139]], "relaxed_in": "r²SCAN", "starting_structure": "a calculated one from the Materials Project"}, "ground_state": {"method": "r²SCAN", "program": "dft", "energy_above_hull_meV_per_atom": 22, "magnetic_order": "none"}, "notes_on_the_results": {"notes": ["Holes, whose edge lies at the zone-boundary point k = (0.5, 0, 0.5): 0.77 mₑ along b, 5.47 along a and 170 along c, with a harmonic mean of 2.02. Their density-of-states mass, with all bands and valleys, is 4.97 mₑ. At the edge's own wavevector, the next band lies 0.59 eV lower. Among the states within 0.1 eV of the edge, that vertical distance falls to about 0.34 eV."]}, "run_times": {"this_property": ["r²SCAN single point with band energies, 5 runs (8 atoms, 144 k-points): from 6 s (bands at 215 k-points) to 10 s (bands at 291 k-points) on 4 vCPUs (Intel Xeon), summing to 42 s.", "BoltzTraP2, band interpolation and Boltzmann transport (8 atoms, 3 bands, 721 irreducible k-points): 9 s on 4 vCPUs (AMD EPYC).", "Together these used 3.4 vCPU-minutes."]}}